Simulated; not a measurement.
{"formula": "Sr2AgSb", "space_group": "Fm-3m", "property": "band gap", "method": {"name": "HSE06, without phonons or spin–orbit coupling, but for the values that name the coupling", "program": "dft", "known_error": "In our tests on 80 compounds of Cu or Ag, HSE06 missed the measured gap by 0.35 eV on average, and was usually too narrow."}, "notes": ["HSE06's band edges were sought on its k-mesh, at points where the ground state's bands lie at or near their edges, and where its own levels pointed to a narrower gap. So a place that symmetry doesn't fix is usually taken from those bands, and is only rough.", "The change that spin–orbit coupling makes to the gap is from HSE06 made self-consistent with it.", "Coordinates of k are in the reciprocal axes of the conventional cell."], "caution": "Some of these results are doubtful; see the notes after them.", "values": {"band_gap_eV": 0.28, "gap_type": "indirect", "valence_top_at": "L", "conduction_bottom_at": "near k = (0.4, 0, 0)", "least_direct_gap_eV": 0.39, "least_direct_gap_at": "L", "band_gap_with_spin_orbit_eV": 0.27, "least_direct_gap_with_spin_orbit_eV": 0.38}, "structure": {"cell": {"a": 7.884}, "sites": [["Sr", "8c", 0.25, 0.25, 0.25], ["Ag", "4a", 0, 0, 0], ["Sb", "4b", 0.5, 0.5, 0.5]], "relaxed_in": "r²SCAN+rVV10", "starting_structure": "a calculated one from the Alexandria database"}, "ground_state": {"method": "r²SCAN+rVV10", "program": "dft", "energy_above_hull_meV_per_atom": 85, "band_gap_eV": 0.26, "band_gap_with_spin_orbit_eV": 0.25, "magnetic_order": "none"}, "notes_on_the_results": {"notes": ["In so narrow a gap the coupling may have inverted the bands, which this calculation doesn't check."]}, "run_times": {"this_property": ["HSE06 single point with band energies, 4 runs (4 atoms): from 5 s (3×3×3 k-mesh, bands at 2 k-points) to 14 s (5×5×5 k-mesh, bands at 3 k-points) on 16 vCPUs, summing to 39 s.", "HSE06+SOC single point with band energies (4 atoms, 3×3×3 k-mesh, bands at 2 k-points): 16 s on 16 vCPUs (AMD EPYC).", "Together these used 15 vCPU-minutes."]}}